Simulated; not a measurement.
{"formula": "C6H6", "space_group": "Pbca", "property": "electric field gradients and quadrupole couplings", "method": {"name": "r²SCAN+rVV10", "program": "dft", "known_error": "In our tests on 74 crystals, 83 quadrupole couplings of various elements lay typically 10% from the measured ones, and within 25% four times in five, though small ones can be far off."}, "notes": ["The gradients are for atoms at rest. Vzz is the tensor's principal value of largest size. A coupling is the size of eQVzz/h, for the isotope's tabulated quadrupole moment Q (Stone, IAEA, INDC(NDS)-0833, 2021). A site's number counts its element's sites in the structure's order.", "Our tests had no ²H. Where water or a CH₃, NH₃ or NH₄ group turns, a measured coupling is an average, and can be far smaller.", "The remaining notes are on the crystal's structure and ground state.", "In a crystal of molecules, the gap in r²SCAN+rVV10 was typically 35 to 45% narrower than by G₀W₀ in our tests."], "caution": "The crystal's structure or ground state is in some doubt; see the notes after the results.", "values": {"sites": {"C1": {"Vzz_1e21_V_per_m2": 3.01, "asymmetry": 0.12}, "C2": {"Vzz_1e21_V_per_m2": 3.07, "asymmetry": 0.11}, "C3": {"Vzz_1e21_V_per_m2": 3.07, "asymmetry": 0.1}, "H1": {"Vzz_1e21_V_per_m2": 2.85, "asymmetry": 0.05, "Vzz_axis": "towards a neighbouring C", "isotope": "2H", "quadrupole_coupling_size_MHz": 0.197, "highest_NQR_line_MHz": 0.15}, "H2": {"Vzz_1e21_V_per_m2": 2.86, "asymmetry": 0.06, "Vzz_axis": "towards a neighbouring C", "isotope": "2H", "quadrupole_coupling_size_MHz": 0.197, "highest_NQR_line_MHz": 0.151}, "H3": {"Vzz_1e21_V_per_m2": 2.89, "asymmetry": 0.05, "Vzz_axis": "towards a neighbouring C", "isotope": "2H", "quadrupole_coupling_size_MHz": 0.2, "highest_NQR_line_MHz": 0.152}}}, "structure": {"cell": {"a": 6.575, "b": 7.322, "c": 9.195}, "sites": [["C", "8c", 0.0082, 0.0619, 0.1431], ["C", "8c", 0.1258, 0.6425, 0.455], ["C", "8c", 0.1341, 0.58, 0.5978], ["H", "8c", 0.015, 0.1094, 0.2547], ["H", "8c", 0.2233, 0.7544, 0.4215], ["H", "8c", 0.2398, 0.6418, 0.6737]], "relaxed_in": "r²SCAN+rVV10", "starting_structure": "a measured one from the Crystallography Open Database"}, "ground_state": {"method": "r²SCAN+rVV10", "program": "dft", "energy_above_hull_meV_per_atom": 139, "magnetic_order": "none"}, "notes_on_the_results": {"notes": ["The remaining notes are on the crystal's structure and ground state.", "Its volume ends 10% smaller than in the measured structure from which it began. The calculation leaves out thermal and zero-point expansion.", "Another structure of this formula, one from the Materials Project in space group P-3m1, whose strongest bonds, judged by their lengths, form layers, lies 100 meV per atom below the crystal."]}, "run_times": {"this_property": ["r²SCAN+rVV10 single point with electric field gradients (48 atoms, 96 k-points): 8 s on 16 vCPUs (AMD EPYC)."]}}